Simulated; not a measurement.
{"formula": "BaCaMgAsP", "space_group": "Cmc2_1", "property": "Seebeck coefficient against doping and temperature", "of": {"carriers": "electrons"}, "method": {"name": "Boltzmann equation at a constant relaxation time, on r²SCAN's bands with spin–orbit coupling and without rVV10", "program": "The DFT code and BoltzTraP2 26.3.1", "known_error": "In our only tests with gaps over 1 eV in r²SCAN, on three oxides and TiCoSb, whose gaps reach 2.2 eV, it fell short of all 14 measured coefficients, typically by a third. Our checks add no k-points between the lines that a note describes, so a value can occasionally be off by several times what they show, above all where many bands cross near an edge, as in a supercell."}, "notes": ["Each mass is that of one parabolic band with as many electrons and the same conductivity or Seebeck coefficient.", "While one sign of carrier conducts, the coefficient depends on how the relaxation time changes with energy, and not on its length. The second set of values has scattering in proportion to the density of states, which in doped crystals missed measurements by more, nearly always falling short, and sometimes had the wrong sign.", "Doping only moves the Fermi level in the static crystal's bands, which is crude at 10²¹ per cm³. Phonon drag and polarons are left out, and whether the crystal can be so doped or so heated isn't calculated."], "caution": "Some of these results are doubtful; see the notes after them.", "structure": {"cell": {"a": 4.394, "b": 17.381, "c": 7.118}, "sites": [["Ba", "4a", 0, 0.2018, 0], ["Ca", "4a", 0, 0.0287, 0.309], ["Mg", "4a", 0, 0.4066, 0.1412], ["As", "4a", 0, 0.4443, 0.5171], ["P", "4a", 0, 0.1613, 0.5511]], "relaxed_in": "r²SCAN+rVV10", "starting_structure": "a calculated one from the Open Quantum Materials Database"}, "values": {"net_doping_per_cm3": [1e+18, 1e+19, 1e+20, 1e+21], "seebeck_coefficient_microvolt_per_K": {"300 K": [-400, -210, -69, -34], "600 K": [-496, -300, -130, -62], "900 K": [-552, -364, -186, -89]}, "seebeck_coefficient_with_scattering_by_density_of_states_microvolt_per_K": {"300 K": [-351, -164, -36, -5], "600 K": [-437, -242, -73, 7], "900 K": [-484, -292, -108, 3]}, "seebeck_coefficient_by_axis_microvolt_per_K": {"a": {"300 K": [-401, -211, -71, -30], "600 K": [-498, -302, -133, -56], "900 K": [-560, -366, -187, -81]}, "b": {"300 K": [-399, -209, -64, 38], "600 K": [-484, -288, -108, 20], "900 K": [-522, -331, -141, -24]}, "c": {"300 K": [-399, -209, -68, -56], "600 K": [-496, -301, -135, -89], "900 K": [-539, -377, -205, -123]}}, "conductivity_over_relaxation_time_1e18_per_ohm_m_s": {"300 K": [0.074, 0.73, 6.6, 36], "600 K": [0.068, 0.67, 6.1, 36], "900 K": [0.061, 0.6, 5.5, 35]}, "conductivity_over_relaxation_time_by_axis_1e18_per_ohm_m_s": {"a": {"300 K": [0.16, 1.5, 14, 81], "600 K": [0.14, 1.4, 13, 78], "900 K": [0.13, 1.3, 12, 74]}, "b": {"300 K": [0.028, 0.28, 2.4, 2.9], "600 K": [0.025, 0.24, 2.1, 3.4], "900 K": [0.02, 0.2, 1.6, 3.9]}, "c": {"300 K": [0.039, 0.38, 3.3, 26], "600 K": [0.035, 0.34, 3.1, 26], "900 K": [0.033, 0.31, 2.9, 25]}}, "undoped_seebeck_coefficient_microvolt_per_K": {"600 K": -212, "900 K": -175}, "undoped_seebeck_coefficient_with_scattering_by_density_of_states_microvolt_per_K": {"600 K": -463, "900 K": -361}, "undoped_seebeck_coefficient_by_axis_microvolt_per_K": {"a": {"600 K": -736, "900 K": -529}, "b": {"600 K": -383, "900 K": -287}, "c": {"600 K": 523, "900 K": 349}}, "undoped_conductivity_over_relaxation_time_1e18_per_ohm_m_s": {"600 K": 0.00017, "900 K": 0.0091}, "undoped_conductivity_over_relaxation_time_by_axis_1e18_per_ohm_m_s": {"a": {"600 K": 0.00026, "900 K": 0.014}, "b": {"600 K": 5.6e-05, "900 K": 0.0027}, "c": {"600 K": 0.0002, "900 K": 0.01}}, "undoped_carriers_of_each_sign_per_cm3": {"600 K": 1600000000000000.0, "900 K": 9.5e+16}, "fermi_level_above_the_conduction_band_bottom_eV": {"300 K": [-0.05, 0.01, 0.15, 0.45], "600 K": [-0.17, -0.04, 0.12, 0.44], "900 K": [-0.31, -0.13, 0.09, 0.42]}, "conductivity_mass_in_electron_masses": {"300 K": [0.38, 0.39, 0.43, 0.77], "600 K": [0.41, 0.42, 0.46, 0.79], "900 K": [0.47, 0.47, 0.51, 0.82]}, "seebeck_mass_in_electron_masses": {"300 K": [0.48, 0.49, 0.51, 1.1], "600 K": [0.51, 0.51, 0.54, 1.1], "900 K": [0.56, 0.57, 0.61, 1.0]}, "highest_power_factor_over_relaxation_time_1e10_W_per_m_K2_s": {"300 K": 4.3, "600 K": 14, "900 K": 27}, "doping_at_that_power_factor_per_cm3": {"300 K": 1e+21, "600 K": 1e+21, "900 K": 1e+21}, "seebeck_coefficient_at_that_power_factor_microvolt_per_K": {"300 K": -34, "600 K": -62, "900 K": -89}, "with_a_coefficient_of_at_least_100_microvolt_per_K": {"highest_power_factor_over_relaxation_time_1e10_W_per_m_K2_s": {"300 K": 3.7, "600 K": 10, "900 K": 25}, "doping_at_that_power_factor_per_cm3": {"300 K": 3e+19, "600 K": 1e+20, "900 K": 7e+20}, "seebeck_coefficient_at_that_power_factor_microvolt_per_K": {"300 K": -134, "600 K": -128, "900 K": -100}}, "gap_of_these_bands_eV": 1.04}, "ground_state": {"method": "r²SCAN+rVV10", "program": "dft", "energy_above_hull_meV_per_atom": 4, "magnetic_order": "none"}, "notes_on_the_results": {"notes": ["The bands have a gap of 1.04 eV, against a gap of 1.05 eV without spin–orbit coupling.", "Within 0.3 eV of their bottom, the conduction bands have minima at the zone-boundary point k = (0, 1, 0) (one valley). Here k is in the reciprocal axes of the conventional cell. Valleys with a barrier of under 15 meV between them count as one. Where two bands cross, the interpolation can make the crossing look like a valley.", "The sums count the calculated bands' states within 1.2 eV of the band edges, with BoltzTraP2's limit on the Fermi function's argument (fd._FD_XMAX) set to 60. For the second set, our script finds the mean squared velocity at each energy in bins of 0.005 meV, on up to eight randomly shifted k-meshes.", "BoltzTraP2 interpolated the bands from 375 k-points that symmetry leaves distinct, and misses further points near the edges by about 1 meV. The crystal's lattice planes lie up to 8.7 Å apart, so each k-point near a band edge was put on a line of 12 across the zone, at right angles to those planes. As a check, the sums were repeated with lines of half as many, and with a Fourier series that is smoother from one line to the next, each time with other random shifts. That changes the given tables of Seebeck coefficients and conductivities by 4% or less, with a coefficient's size taken as at least 86 μV/K and at most 500.", "The undoped values hang on the gap, and the coefficient above all on the assumption that electrons and holes have the same relaxation time. At 600 and 900 K they hold only for a perfect crystal, since a real one's defects can outnumber so few carriers. At 300 K so few carriers cross the gap that they aren't given.", "The values without an axis are for grains of all orientations side by side. It can conduct under 5% as well along b as it does at best, so the coefficient there is of little use, and a few carriers of the other sign can set it.", "The highest power factor is sought among the dopings of 10¹⁷ to 10²¹ per cm³ that give the coefficient the carriers' own sign, and leave the Fermi level within 0.5 eV of the gap. At 300, 600 and 900 K it is still rising at one of those limits. At 300, 600 and 900 K its coefficient is under 100 μV/K in size, so the carriers' own conduction of heat would leave a poor thermoelectric.", "The remaining notes are on the crystal's structure and ground state.", "At its size, the gap in r²SCAN+rVV10 is typically 20 to 40% too narrow, by our tests, and can be under half the real one."]}, "run_times": {"this_property": ["r²SCAN single point, 2 runs (10 atoms): 15 s (40 k-points) and 27 s (162 k-points) on 4 vCPUs (AMD EPYC).", "r²SCAN single point with band energies, 2 runs (10 atoms, 40 k-points): 12 s (bands at 8 k-points) and 29 s (bands at 63 k-points) on 4 vCPUs (AMD EPYC).", "r²SCAN+SOC single point with band energies, 3 runs (10 atoms, 40 k-points): from 23 s (bands at 40 k-points) to 45 s (bands at 89 k-points) on 16 vCPUs (AMD EPYC), summing to 1.8 min.", "r²SCAN+SOC single point with band energies (10 atoms, 40 k-points, bands at 198 k-points): 2.8 min on 16 vCPUs (Intel Xeon).", "BoltzTraP2, band interpolation and Boltzmann transport, 3 runs (10 atoms, 16 bands): from 13 s (375 irreducible k-points) to 15 s (264 irreducible k-points) on 4 vCPUs (AMD EPYC), summing to 43 s.", "BoltzTraP2, band interpolation and search for valleys (10 atoms, 16 bands, 183 irreducible k-points): 2 s on 4 vCPUs (AMD EPYC).", "Together these used 82 vCPU-minutes."]}}